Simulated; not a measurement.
{"formula": "Sc2TeSe", "space_group": "R3m", "property": "surface energy and work function", "of": {"face": "(1 0 -1 1)", "terminations": ["Sc, with Se at 1.34 Å beneath it as cut", "Sc, with Te at 0.79 Å beneath it as cut"]}, "method": {"name": "r²SCAN on a slab", "program": "dft", "known_error": "In our r²SCAN tests, work functions were 0.2 eV too low on average and up to 0.7 (37 faces of 16 crystals), and five elements' mean surface energies within 21% of measurement; compounds' are untested."}, "notes": ["The surface stress is rough: in our test on one face of a metal, it went from 0.8 to 1.9 N/m with the mesh and the thickness.", "The cut breaks 11.0 Sc–Te (2.95 to 2.99 Å) and 7.3 Sc–Se (2.68 to 2.74 Å) bonds per nm², for the two new faces together.", "The slab's two sides differ, so its energy and stress are their means, and any pair of numbers is in the order of the terminations.", "The slab is bare and stoichiometric. A learned potential (PET-OMat) chose its cut and starting positions, from which r²SCAN relaxed it, with its middle held. A reconstruction may have been missed, and no other thickness was tried.", "The values leave out spin–orbit coupling."], "caution": "The crystal's structure or ground state is in some doubt; see the notes after the results.", "values": {"mean_surface_energy_J_per_m2": 1.01, "work_function_eV": [3.1, 2.95], "mean_tensile_surface_stress_averaged_over_directions_N_per_m": -0.3, "outer_atoms_move_out_from_slab_middle_A": [{"Sc": -0.32}, {"Sc": -0.62}]}, "structure": {"cell": {"a": 3.899, "c": 20.664}, "sites": [["Sc", "3a", 0, 0, 0], ["Sc", "3a", 0, 0, 0.1879], ["Te", "3a", 0, 0, 0.4258], ["Se", "3a", 0, 0, 0.5966]], "relaxed_in": "r²SCAN", "starting_structure": "a calculated one from the Alexandria database", "slab": {"atoms": 20, "thickness_A": 16.7, "surface_cell": {"a": 3.9, "b": 7.25, "gamma": 105.6}}}, "ground_state": {"method": "r²SCAN", "program": "dft", "energy_above_hull_meV_per_atom": 43, "magnetic_order": "none"}, "notes_on_the_results": {"notes": ["Another cut of this face gives 0.83 J/m², as the mean of its two sides.", "The remaining notes are on the crystal's structure and ground state.", "The crystal lies 43 meV per atom above another structure of this formula, one built by analogy with a form of Sc₂CTe, in space group P6_3/mmc.", "The ground state's bands, in r²SCAN, touch or overlap only slightly, and that functional can close a real gap."]}, "run_times": {"this_property": ["The learned potential PET-OMat, first guess at the structure, which DFT may not use (4 atoms): 14 s on 4 vCPUs (AMD EPYC).", "The learned potential PET-OMat, screening and relaxations of candidate slabs, 3 runs (at most 112 atoms): from 29 s (1 face) to 80 s (12 faces) on 16 vCPUs (AMD EPYC), summing to 2.6 min.", "r²SCAN relaxation in a fixed cell, 4 runs (cell with vacuum): from 40 s to 73 s (both of those: 20 atoms, 50 k-points, 5 steps) on 16 vCPUs (AMD EPYC), summing to 3.8 min.", "r²SCAN single point, 4 runs (cell with vacuum): from 47 s (24 atoms, 84 k-points) to 84 s (20 atoms, 112 k-points) on 16 vCPUs (AMD EPYC), summing to 4.2 min.", "r²SCAN single point, 3 runs (4 atoms): from 82 s (2,100 k-points) to 88 s (2,352 k-points) on 4 vCPUs (AMD EPYC), summing to 4.2 min.", "Together these used 3.1 vCPU-hours.", "These runs were for 4 cuts of its faces together."]}}